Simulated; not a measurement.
{"formula": "La2InGaO6", "space_group": "P2_1/c", "property": "orbital make-up of the electronic states", "method": {"name": "r²SCAN, with Löwdin's projections of the states", "program": "our DFT code", "known_error": "In our tests on 61 crystals, our DFT code and VASP agreed within 0.05 eV on a centre and 1 point on a share nine times in ten, but another choice of orbitals often changes a share by 10 to 60% of itself, and typically moves a centre by 0.1 eV, or by 0.3 for an early metal's d and 0.7 for a metal's p."}, "notes": ["Our DFT code projects the states on free atoms' orbitals, made orthogonal by Löwdin's method, and our own script averages over energy, so counts and shares are approximate.", "A shell's centre is the mean energy of the middle 80% of its filled states, over all its element's atoms, and its marks are the means around their 10% and 90% points. Its count includes its share of the bonds, so a formally empty shell has one too.", "What a shell has below the lowest energy that is counted, as in the 2s bands of N, O and F, is left out, so its count can be short.", "Energies are from the valence-band top, and states are counted down to −12 eV, or −17 for In 5s and Ga 4s. A shell may have gaps between its marks, so its centre is a mean and needn't be a level. Weight in a distant band can pull a mark far out, and the centre too.", "The shares of the highest filled and the lowest empty state are means over any states that are degenerate with them. Those within 0.3 eV can differ, since a flatter band nearby can outweigh that state.", "The rest of the states lies in shells that aren't named, such as most elements' outer s, or in no orbital, as between the atoms. At the lowest empty state it is so large that the named shells are a poor description. Most metals' empty p shells aren't projected on, so their neighbours' counts and shares take in part of that weight.", "The d shell of La is wide enough to take in part of the neighbours' states, so its weight in the filled states can be too high.", "The f shell of La is empty in the free atom, so its count is mixed in from other states, and its weight in the filled states depends much on the projection.", "r²SCAN puts the empty f levels of La too low, so their share of the lowest empty states can be too high.", "These states are calculated without spin–orbit coupling, which would split In 5p.", "The remaining notes are on the crystal's structure and ground state.", "The gap in r²SCAN is typically 20 to 30% too narrow, by our tests."], "structure": {"cell": {"a": 5.632, "b": 5.736, "c": 9.779, "beta": 124.8}, "sites": [["La", "4e", 0.2616, 0.0436, 0.7503], ["In", "2a", 0, 0, 0], ["Ga", "2d", 0.5, 0, 0.5], ["O", "4e", 0.1682, 0.0275, 0.2604], ["O", "4e", 0.2652, 0.6973, 0.048], ["O", "4e", 0.3551, 0.216, 0.051]], "relaxed_in": "r²SCAN", "starting_structure": "a calculated one from the Alexandria database"}, "values": {"filled_shells": {"La 5d": {"electrons_per_atom": 1.1, "centre_eV": -2.07, "lower_mark_eV": -4.3, "upper_mark_eV": -0.7}, "La 4f": {"electrons_per_atom": 0.2, "centre_eV": -1.27, "lower_mark_eV": -3.4, "upper_mark_eV": -0.3}, "In 5s": {"electrons_per_atom": 0.5, "centre_eV": -4.82, "lower_mark_eV": -6.4, "upper_mark_eV": -2.1}, "In 5p": {"electrons_per_atom": 0.7, "centre_eV": -2.74, "lower_mark_eV": -4.4, "upper_mark_eV": -1.2}, "Ga 4s": {"electrons_per_atom": 0.5, "centre_eV": -5.36, "lower_mark_eV": -7.6, "upper_mark_eV": -3.1}, "Ga 4p": {"electrons_per_atom": 0.7, "centre_eV": -3.08, "lower_mark_eV": -4.6, "upper_mark_eV": -1.5}, "O 2p": {"electrons_per_atom": 4.9, "centre_eV": -1.53, "lower_mark_eV": -4.0, "upper_mark_eV": -0.3}}, "shares_within_0.3_eV_of_the_valence_band_top_percent": {"O 2p": 92, "La 5d": 2, "La 4f": 1, "the rest": 5}, "shares_within_0.3_eV_of_the_conduction_band_bottom_percent": {"In 5s": 24, "Ga 4s": 16, "O 2p": 15, "La 4f": 3, "La 5d": 2, "In 5p": 1, "Ga 4p": 1, "the rest": 39}, "shares_of_the_highest_filled_state_percent": {"O 2p": 92, "La 5d": 3, "La 4f": 1, "the rest": 4}, "shares_of_the_lowest_empty_state_percent": {"In 5s": 24, "Ga 4s": 15, "O 2p": 15, "La 4f": 1, "La 5d": 1, "the rest": 44}}, "ground_state": {"method": "r²SCAN", "program": "our DFT code", "energy_above_hull_meV_per_atom": 24, "magnetic_order": "none"}, "run_times": {"this_property": ["Our DFT code, r²SCAN single point with density of states (20 atoms, 75 k-points, 700-point k-mesh for the density of states): 49 s on 16 vCPUs (AMD EPYC)."]}}